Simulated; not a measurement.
{"formula": "Ba2B10O17", "space_group": "P-1", "property": "relaxed structure and ground state", "method": {"name": "rVV10", "program": "VASP 6.6.1", "in_general": "The crystal is relaxed with density functional theory in VASP, a plane-wave PAW code, using rVV10, a nonlocal van der Waals functional, with spin. DFT starts from a learned potential's guess (PET-MAD or PET-OMat) where that lies near the starting structure, and from the starting structure too where the guess goes far. A few collinear magnetic orders are tried wherever a moment survives, and the relaxation keeps the starting symmetry unless such an order lowers it. All this is at 0 K, for perfectly ordered crystals, without zero-point energy, spin–orbit coupling or a Hubbard U. VASP gives the energies, forces and stresses, and our own optimiser moves the atoms and the cell, with the stress corrected for the finite cutoff."}, "values": {"volume_Å3_per_atom": 10.82, "density_g_per_cm3": 3.46, "formation_energy_eV_per_atom": -2.7, "band_gap_eV": 5.61, "least_direct_gap_eV": 5.74, "magnetic_order": "none"}, "structure": {"cell": {"a": 6.755, "b": 9.895, "c": 10.062, "alpha": 77.06, "beta": 83.25, "gamma": 73.55}, "sites": [["Ba", "2i", 0.2251, 0.476, 0.2019], ["Ba", "2i", 0.2526, 0.0195, 0.2771], ["B", "2i", 0.0192, 0.7691, 0.4725], ["B", "2i", 0.1425, 0.2535, 0.9831], ["B", "2i", 0.2044, 0.7033, 0.8816], ["B", "2i", 0.2395, 0.5054, 0.5274], ["B", "2i", 0.2438, 0.1096, 0.6999], ["B", "2i", 0.2556, 0.9945, 0.9553], ["B", "2i", 0.2773, 0.8043, 0.6294], ["B", "2i", 0.3042, 0.389, 0.7798], ["B", "2i", 0.3543, 0.2434, 0.4754], ["B", "2i", 0.4855, 0.7328, 0.0167], ["O", "2i", 0.0475, 0.1337, 0.6628], ["O", "2i", 0.0493, 0.6538, 0.9609], ["O", "2i", 0.1201, 0.1043, 0.0095], ["O", "2i", 0.1245, 0.6242, 0.4443], ["O", "2i", 0.1563, 0.3177, 0.8351], ["O", "2i", 0.1568, 0.7834, 0.7522], ["O", "2i", 0.1607, 0.2305, 0.4296], ["O", "2i", 0.1758, 0.8315, 0.5123], ["O", "2i", 0.2495, 0.4993, 0.666], ["O", "2i", 0.3178, 0.2545, 0.0536], ["O", "2i", 0.3199, 0.0127, 0.8184], ["O", "2i", 0.3413, 0.8697, 0.0442], ["O", "2i", 0.3496, 0.3959, 0.4641], ["O", "2i", 0.3938, 0.1611, 0.6158], ["O", "2i", 0.3969, 0.663, 0.9308], ["O", "2i", 0.479, 0.808, 0.6279], ["O", "2i", 0.4818, 0.3667, 0.8434]], "relaxed_in": "rVV10", "starting_structure": "a measured one from the Crystallography Open Database", "before_relaxation": {"space_group": "P-1", "cell": {"a": 6.713, "b": 9.87, "c": 10, "alpha": 76.86, "beta": 83.2, "gamma": 73.33}, "sites": [["Ba", "2i", 0.2269, 0.4766, 0.2026], ["Ba", "2i", 0.2517, 0.0198, 0.2783], ["B", "2i", 0.0182, 0.7677, 0.4733], ["B", "2i", 0.1418, 0.2532, 0.9828], ["B", "2i", 0.2059, 0.7041, 0.8825], ["B", "2i", 0.2378, 0.5043, 0.5288], ["B", "2i", 0.2439, 0.1106, 0.6989], ["B", "2i", 0.2587, 0.995, 0.9553], ["B", "2i", 0.2772, 0.8027, 0.6299], ["B", "2i", 0.3035, 0.3872, 0.7813], ["B", "2i", 0.3543, 0.2433, 0.4757], ["B", "2i", 0.487, 0.7331, 0.0173], ["O", "2i", 0.0475, 0.135, 0.6623], ["O", "2i", 0.0517, 0.6559, 0.9628], ["O", "2i", 0.123, 0.1037, 0.0101], ["O", "2i", 0.1233, 0.6236, 0.4456], ["O", "2i", 0.1565, 0.3162, 0.8349], ["O", "2i", 0.157, 0.7825, 0.7529], ["O", "2i", 0.1627, 0.2303, 0.429], ["O", "2i", 0.1735, 0.8308, 0.5133], ["O", "2i", 0.248, 0.4976, 0.6664], ["O", "2i", 0.3154, 0.2558, 0.0539], ["O", "2i", 0.3202, 0.0135, 0.8183], ["O", "2i", 0.3457, 0.8702, 0.0435], ["O", "2i", 0.3471, 0.3961, 0.4653], ["O", "2i", 0.3942, 0.1611, 0.6153], ["O", "2i", 0.3974, 0.6653, 0.9311], ["O", "2i", 0.4782, 0.8061, 0.6269], ["O", "2i", 0.4793, 0.3664, 0.8446]]}}, "measured": ["Measured at an unlisted temperature: a = 6.713 Å, b = 9.870 Å, c = 10.000 Å, α = 76.86°, β = 83.20° and γ = 73.33° (Liu et al., Dalton Transactions, 2014; COD 7031260). The relaxed volume is 1.7% larger. In the measured cell, the relaxed fractional coordinates put every atom within 0.04 Å of its measured place."], "notes_on_the_results": {"notes": ["Relaxed Ba₂B₁₀O₁₇: space group P-1, 58 atoms in the primitive cell, 10.82 Å³ per atom, 3.46 g/cm³", "Neighbours: Ba1 has 12 O at 2.74 to 3.29 Å. Ba2 has 10 O at 2.72 to 3.16 Å [1 more O at 3.55 Å]. B1, B2, B9 and B10 have 4 O at 1.45 to 1.53 Å. B3, B4, B5, B6, B7 and B8 have 3 O at 1.36 to 1.41 Å. O1, O3, O4, O5, O6, O8, O11, O12, O13, O14, O15 and O17 have 2 B at 1.36 to 1.53 Å (120 to 136° apart) and 1 Ba at 2.72 to 3.03 Å. O2 has 2 B at 1.38 and 1.49 Å (125° apart) and 2 Ba at 2.82 and 3.28 Å. O7 and O10 have 2 B at 1.45 to 1.48 Å (119 to 123° apart) and 2 Ba at 2.75 to 3.04 Å. O9 has 2 B at 1.39 and 1.40 Å (135° apart) and 1 Ba at 3.29 Å. O16 has 2 B at 1.37 and 1.50 Å (125° apart) and 2 Ba at 3.16 and 3.21 Å. The shortest Ba–B distance is 3.20 Å.", "Formation energy: −2.700 eV per atom, from bcc Ba (space group Im-3m), α-rhombohedral B (space group R-3m) and O₂ molecules.", "Magnetism: no moments survive from a start with parallel spins.", "Band gap (rVV10): 5.61 eV, indirect, from the zone-boundary point k = (0.5, 0, 0) to Γ. The least direct gap is 5.74 eV, at Γ. Here k is in the reciprocal axes of the conventional cell."]}, "run_times": {"this_calculation": ["The learned potential PET-MAD, first guess at the structure, which DFT may not use (58 atoms): 33 s on 4 vCPUs (AMD EPYC).", "VASP, rVV10 single point, 2 runs (58 atoms): 5.2 min (12 k-points, spin-polarised, light settings) and 7.7 min (40 k-points) on 32 vCPUs (Intel Xeon).", "The learned potential PET-OMat, finite-difference Hessian to precondition DFT's relaxation (58 atoms): 28 s on 4 vCPUs (Intel Xeon).", "VASP, rVV10 relaxation (58 atoms, 12 k-points, 4 steps): 11 min on 32 vCPUs (Intel Xeon).", "VASP, rVV10 single point with band energies (58 atoms, 18 k-points, bands at 139 k-points): 30 min on 32 vCPUs (AMD EPYC).", "Together these used 28 vCPU-hours."]}}